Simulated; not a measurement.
{"formula": "LuCu2O4", "space_group": "C2/c", "property": "shifts of the vibrations at Γ with pressure", "method": {"name": "harmonic modes at Γ, from force constants by displacements in r²SCAN, in cells with 1% less and more volume, with the shape and atoms relaxed, in the same magnetic order", "program": "The DFT code, with our own scripts for the modes and their slopes", "known_error": "We haven't tested a magnet's slopes against measurement, but in 14 insulators without moments, half of 62 measured slopes, all under 10 cm⁻¹ per GPa, were met within 0.4."}, "notes": ["A Grüneisen parameter is −d ln ν/d ln V, and a slope is that times the frequency over the bulk modulus, both at zero pressure and 0 K.", "In our tests, two codes' Grüneisen parameters differed by up to 0.15 for lines above 170 cm⁻¹, and mostly by up to 0.4 for those from 90 to 150, and none under 90 was compared. For a line near 90 cm⁻¹ that pressure softens fast, they were −5.9 and −4.4.", "Polar modes are taken at their transverse frequencies.", "The cell's angles change too, so the axes' changes needn't add up to the volume's.", "The remaining notes are on the crystal's structure and ground state.", "r²SCAN can choose the wrong magnetic order, or give one to a crystal that really has none."], "caution": "The crystal's structure or ground state is in some doubt; see the notes after the results.", "structure": {"cell": {"a": 7.741, "b": 9.492, "c": 5.531, "beta": 133.64}, "sites": [["Lu", "4e", 0, 0.3752, 0.25], ["Cu", "4a", 0, 0, 0], ["Cu", "4c", 0.25, 0.25, 0], ["O", "8f", 0.1563, 0.1794, 0.2028], ["O", "8f", 0.2055, 0.4258, 0.0965]], "relaxed_in": "r²SCAN", "starting_structure": "a guess, made by putting other elements into another crystal's structure, and relaxing or resizing it with learned potentials"}, "values": {"highest_mode_slope_cm-1_per_GPa": 4.0, "highest_mode_gruneisen_parameter": 1.1, "least_gruneisen_parameter_of_modes_from_50_cm-1": 0.18, "modes": [{"frequency_cm-1": 136, "symmetry": "Bg", "allowed_in": "Raman", "gruneisen_parameter": 1.6, "slope_cm-1_per_GPa": 1.2, "kinetic_energy_and_motion": "Lu 99%"}, {"frequency_cm-1": 141, "symmetry": "Bu", "allowed_in": "infrared", "gruneisen_parameter": 0.5, "slope_cm-1_per_GPa": 0.4, "kinetic_energy_and_motion": "Cu 68%, Lu 30%"}, {"frequency_cm-1": 142, "symmetry": "Bg", "allowed_in": "Raman", "gruneisen_parameter": 1.5, "slope_cm-1_per_GPa": 1.2, "kinetic_energy_and_motion": "Lu 99%"}, {"frequency_cm-1": 146, "symmetry": "Au", "allowed_in": "infrared", "gruneisen_parameter": 1.8, "slope_cm-1_per_GPa": 1.4, "kinetic_energy_and_motion": "Cu 53%, Lu 38%"}, {"frequency_cm-1": 148, "symmetry": "Ag", "allowed_in": "Raman", "gruneisen_parameter": 2.1, "slope_cm-1_per_GPa": 1.7, "kinetic_energy_and_motion": "Lu 100%"}, {"frequency_cm-1": 154, "symmetry": "Bu", "allowed_in": "infrared", "gruneisen_parameter": 1.3, "slope_cm-1_per_GPa": 1.1, "kinetic_energy_and_motion": "Cu 50%, Lu 44%"}, {"frequency_cm-1": 174, "symmetry": "Au", "allowed_in": "infrared", "gruneisen_parameter": 1.04, "slope_cm-1_per_GPa": 1.0, "kinetic_energy_and_motion": "Cu 90%"}, {"frequency_cm-1": 183, "symmetry": "Bu", "allowed_in": "infrared", "gruneisen_parameter": 0.41, "slope_cm-1_per_GPa": 0.4, "kinetic_energy_and_motion": "Cu 75%, O 16%"}, {"frequency_cm-1": 188, "symmetry": "Au", "allowed_in": "infrared", "gruneisen_parameter": 1.58, "slope_cm-1_per_GPa": 1.6, "kinetic_energy_and_motion": "Cu 75%, O 18%"}, {"frequency_cm-1": 199, "symmetry": "Au", "allowed_in": "infrared", "gruneisen_parameter": 1.23, "slope_cm-1_per_GPa": 1.4, "kinetic_energy_and_motion": "Cu 70%, O 29%"}, {"frequency_cm-1": 201, "symmetry": "Bu", "allowed_in": "infrared", "gruneisen_parameter": 0.18, "slope_cm-1_per_GPa": 0.2, "kinetic_energy_and_motion": "Cu 84%"}, {"frequency_cm-1": 210, "symmetry": "Au", "allowed_in": "infrared", "gruneisen_parameter": 1.04, "slope_cm-1_per_GPa": 1.2, "kinetic_energy_and_motion": "Cu 83%, O 15%"}, {"frequency_cm-1": 248, "symmetry": "Bu", "allowed_in": "infrared", "gruneisen_parameter": 0.96, "slope_cm-1_per_GPa": 1.3, "kinetic_energy_and_motion": "Cu 66%, O 23%"}, {"frequency_cm-1": 262, "symmetry": "Bu", "allowed_in": "infrared", "gruneisen_parameter": 0.87, "slope_cm-1_per_GPa": 1.3, "kinetic_energy_and_motion": "Cu 73%, O 23%"}, {"frequency_cm-1": 305, "symmetry": "Ag", "allowed_in": "Raman", "gruneisen_parameter": 1.94, "slope_cm-1_per_GPa": 3.3, "kinetic_energy_and_motion": "O 100%"}, {"frequency_cm-1": 308, "symmetry": "Au", "allowed_in": "infrared", "gruneisen_parameter": 0.78, "slope_cm-1_per_GPa": 1.3, "kinetic_energy_and_motion": "Cu 89%"}, {"frequency_cm-1": 333, "symmetry": "Bg", "allowed_in": "Raman", "gruneisen_parameter": 1.73, "slope_cm-1_per_GPa": 3.2, "kinetic_energy_and_motion": "O 99%"}, {"frequency_cm-1": 343, "symmetry": "Bg", "allowed_in": "Raman", "gruneisen_parameter": 1.79, "slope_cm-1_per_GPa": 3.4, "kinetic_energy_and_motion": "O 100%"}, {"frequency_cm-1": 345, "symmetry": "Ag", "allowed_in": "Raman", "gruneisen_parameter": 1.61, "slope_cm-1_per_GPa": 3.1, "kinetic_energy_and_motion": "O 100%"}, {"frequency_cm-1": 361, "symmetry": "Bu", "allowed_in": "infrared", "gruneisen_parameter": 1.38, "slope_cm-1_per_GPa": 2.8, "kinetic_energy_and_motion": "O 93%"}, {"frequency_cm-1": 384, "symmetry": "Bu", "allowed_in": "infrared", "gruneisen_parameter": 1.26, "slope_cm-1_per_GPa": 2.7, "kinetic_energy_and_motion": "O 93%"}, {"frequency_cm-1": 404, "symmetry": "Bg", "allowed_in": "Raman", "gruneisen_parameter": 1.19, "slope_cm-1_per_GPa": 2.7, "kinetic_energy_and_motion": "O 100%; stretches Cu–O"}, {"frequency_cm-1": 429, "symmetry": "Au", "allowed_in": "infrared", "gruneisen_parameter": 1.18, "slope_cm-1_per_GPa": 2.8, "kinetic_energy_and_motion": "O 86%"}, {"frequency_cm-1": 449, "symmetry": "Ag", "allowed_in": "Raman", "gruneisen_parameter": 1.53, "slope_cm-1_per_GPa": 3.8, "kinetic_energy_and_motion": "O 100%; stretches Cu–O"}, {"frequency_cm-1": 452, "symmetry": "Au", "allowed_in": "infrared", "gruneisen_parameter": 1.19, "slope_cm-1_per_GPa": 3.0, "kinetic_energy_and_motion": "O 92%"}, {"frequency_cm-1": 473, "symmetry": "Bu", "allowed_in": "infrared", "gruneisen_parameter": 1.43, "slope_cm-1_per_GPa": 3.8, "kinetic_energy_and_motion": "O 68%, Cu 32%; stretches Cu–O"}, {"frequency_cm-1": 488, "symmetry": "Bg", "allowed_in": "Raman", "gruneisen_parameter": 1.28, "slope_cm-1_per_GPa": 3.5, "kinetic_energy_and_motion": "O 100%"}, {"frequency_cm-1": 511, "symmetry": "Bu", "allowed_in": "infrared", "gruneisen_parameter": 1.33, "slope_cm-1_per_GPa": 3.8, "kinetic_energy_and_motion": "O 73%, Cu 27%; stretches Cu–O"}, {"frequency_cm-1": 514, "symmetry": "Au", "allowed_in": "infrared", "gruneisen_parameter": 1.42, "slope_cm-1_per_GPa": 4.1, "kinetic_energy_and_motion": "O 71%, Cu 29%; stretches Cu–O"}, {"frequency_cm-1": 518, "symmetry": "Ag", "allowed_in": "Raman", "gruneisen_parameter": 1.36, "slope_cm-1_per_GPa": 3.9, "kinetic_energy_and_motion": "O 100%; stretches Cu–O"}, {"frequency_cm-1": 523, "symmetry": "Au", "allowed_in": "infrared", "gruneisen_parameter": 1.34, "slope_cm-1_per_GPa": 3.9, "kinetic_energy_and_motion": "O 80%, Cu 20%; stretches Cu–O"}, {"frequency_cm-1": 536, "symmetry": "Ag", "allowed_in": "Raman", "gruneisen_parameter": 1.23, "slope_cm-1_per_GPa": 3.7, "kinetic_energy_and_motion": "O 100%; stretches Cu–O"}, {"frequency_cm-1": 540, "symmetry": "Bg", "allowed_in": "Raman", "gruneisen_parameter": 0.99, "slope_cm-1_per_GPa": 3.0, "kinetic_energy_and_motion": "O 100%; stretches Cu–O"}, {"frequency_cm-1": 557, "symmetry": "Bg", "allowed_in": "Raman", "gruneisen_parameter": 1.26, "slope_cm-1_per_GPa": 3.9, "kinetic_energy_and_motion": "O 100%; stretches Cu–O"}, {"frequency_cm-1": 594, "symmetry": "Bu", "allowed_in": "infrared", "gruneisen_parameter": 1.26, "slope_cm-1_per_GPa": 4.2, "kinetic_energy_and_motion": "O 78%, Cu 22%; stretches Cu–O"}, {"frequency_cm-1": 609, "symmetry": "Ag", "allowed_in": "Raman", "gruneisen_parameter": 0.93, "slope_cm-1_per_GPa": 3.2, "kinetic_energy_and_motion": "O 100%; stretches Cu–O"}, {"frequency_cm-1": 619, "symmetry": "Au", "allowed_in": "infrared", "gruneisen_parameter": 1.23, "slope_cm-1_per_GPa": 4.3, "kinetic_energy_and_motion": "O 80%, Cu 20%; stretches Cu–O"}, {"frequency_cm-1": 628, "symmetry": "Bu", "allowed_in": "infrared", "gruneisen_parameter": 1.1, "slope_cm-1_per_GPa": 3.9, "kinetic_energy_and_motion": "O 78%, Cu 22%; stretches Cu–O"}, {"frequency_cm-1": 662, "symmetry": "Au", "allowed_in": "infrared", "gruneisen_parameter": 1.1, "slope_cm-1_per_GPa": 4.0, "kinetic_energy_and_motion": "O 86%; stretches Cu–O"}], "bulk_modulus_GPa": 179, "percent_change_of_axes_for_1_percent_of_volume": {"a": 0.4, "b": 0.2, "c": 0.36}}, "ground_state": {"method": "r²SCAN", "program": "dft", "energy_above_hull_meV_per_atom": 0, "magnetic_order": "antiferromagnetic"}, "notes_on_the_results": {"notes": ["A separate calculation of its harmonic spectrum, by frozen waves, found no imaginary mode at its own wavevectors.", "The remaining notes are on the crystal's structure and ground state.", "Without a U, the gap in r²SCAN of a compound with moments on an open d shell can be several times too narrow."]}, "run_times": {"this_property": ["r²SCAN relaxation in a fixed cell, 7 runs (14 atoms, 245 k-points, spin-polarised): from 26 s to 1.9 min (both of those: 4 steps) on 16 vCPUs, summing to 5.2 min.", "r²SCAN finite-difference Γ-point phonons with their ground state, 3 runs (14 atoms, 245 k-points, spin-polarised): 9.3 to 23 min each on 16 vCPUs, summing to 43 min.", "Together these used 13 vCPU-hours."]}}